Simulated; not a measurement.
{"formula": "CsAg2PSe4", "space_group": "I222", "property": "effective masses", "method": {"name": "r²SCAN+rVV10 without spin–orbit coupling or phonons, as the bare bands' conductivity masses, averaged over each edge's carriers at 300 K", "program": "The DFT code and BoltzTraP2 26.3.1", "known_error": "In our tests against HSE06 with spin–orbit coupling, r²SCAN's mean masses were 8% off for the electrons of 12 semiconductors and 13% off for the holes of nine, which were mostly too light."}, "notes": ["A carrier's mass is the harmonic mean over directions.", "The distance to the next band is the least at one k-point, among the states within 0.1 eV of the edge.", "Coordinates of k are in the reciprocal axes of the conventional cell.", "The remaining notes are on the crystal's structure and ground state.", "r²SCAN+rVV10 puts Cu's and Ag's filled d levels too high, so such a compound's gap is typically 0.6 to 1.1 eV too narrow, and can close."], "structure": {"cell": {"a": 6.743, "b": 7.748, "c": 8.732}, "sites": [["Cs", "2a", 0, 0, 0], ["Ag", "4j", 0, 0.5, 0.1731], ["P", "2c", 0, 0, 0.5], ["Se", "8k", 0.184, 0.1743, 0.3563]], "relaxed_in": "r²SCAN+rVV10", "starting_structure": "a calculated one from the Alexandria database"}, "values": {"electron_mass_mₑ": 0.84, "electron_masses_by_direction_mₑ": {"along c": 0.58, "along b": 0.84, "along a": 1.5}, "electron_density_of_states_mass_mₑ": 0.9, "effective_density_of_conduction_states_at_300_K_per_cm3": 2.2e+19, "conduction_bottom_at": "zone-boundary point k = (0, 0, 1)", "distance_to_the_next_conduction_band_eV": 1.29, "hole_mass_mₑ": 0.46, "hole_masses_by_direction_mₑ": {"along b": 0.39, "along c": 0.5, "along a": 0.52}, "hole_density_of_states_mass_mₑ": 0.45, "effective_density_of_valence_states_at_300_K_per_cm3": 7.7e+18, "valence_top_at": "zone-boundary point k = (0, 0, 1)", "distance_to_the_next_valence_band_eV": 0.85}, "ground_state": {"method": "r²SCAN+rVV10", "program": "dft", "energy_above_hull_meV_per_atom": 41, "magnetic_order": "none"}, "run_times": {"this_property": ["r²SCAN+rVV10 single point with band energies, 2 runs (8 atoms, 45 k-points): 13 s (bands at 31 k-points) and 24 s (bands at 46 k-points) on 4 vCPUs (Intel Xeon).", "r²SCAN+rVV10 single point with band energies, 4 runs (8 atoms, 45 k-points): from 16 s (bands at 136 k-points) to 24 s (bands at 320 k-points) on 16 vCPUs (Intel Xeon), summing to 73 s.", "BoltzTraP2, band interpolation and Boltzmann transport (8 atoms, 2 bands, 328 irreducible k-points): 9 s on 4 vCPUs (AMD EPYC).", "Together these used 23 vCPU-minutes."]}}